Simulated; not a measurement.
{"formula": "SrCa5S6", "space_group": "C2/m", "property": "refractive index and optical absorption", "method": {"name": "r²SCAN by independent particles, moved to HSE06's gap, without excitons, local fields, phonons or spin–orbit coupling", "program": "dft", "known_error": "In our tests on 54 crystals with direct gaps over 1.2 eV, it missed the refractive index measured below the gap by 3% on average, while Abbe numbers were about a quarter too high, and absorption near the edge was often only half the measured."}, "notes": ["The onsets share the error of HSE06's gap. In our tests on 150 semiconductors to which it gave 1 to 4 eV, HSE06 missed the measured gap by 0.3 eV on average, and was up to about 1 eV too narrow in ionic ones.", "Coordinates of k are in the reciprocal axes of the conventional cell.", "The remaining notes are on the crystal's structure and ground state.", "The gap in r²SCAN is typically 20 to 30% too narrow, by our tests."], "values": {"refractive_index_at_long_wavelengths": 2.12, "electronic_permittivity": 4.47, "refractive_index_at_589_nm": 2.19, "birefringence_at_long_wavelengths": 0.0, "birefringence_at_589_nm": 0.0, "abbe_number": 20, "onset_of_direct_absorption_at_1_per_μm_eV": 4.17, "onset_above_band_gap_eV": 0.75, "onset_of_direct_absorption_at_10_per_μm_eV": 4.3, "direct_absorption_at_589_nm_per_μm": 0, "efficiency_of_an_ideal_solar_cell_0.5_μm_thick_by_direct_absorption_percent": 0.0}, "structure": {"cell": {"a": 7.053, "b": 12.215, "c": 7.05, "beta": 109.49}, "sites": [["Sr", "2a", 0, 0, 0], ["Ca", "2d", 0, 0.5, 0.5], ["Ca", "4g", 0, 0.3331, 0], ["Ca", "4h", 0, 0.1664, 0.5], ["S", "4i", 0.2561, 0, 0.7447], ["S", "8j", 0.2446, 0.3294, 0.746]], "relaxed_in": "r²SCAN", "starting_structure": "a calculated one from the Alexandria database"}, "ground_state": {"method": "r²SCAN", "program": "dft", "energy_above_hull_meV_per_atom": 10, "magnetic_order": "none"}, "notes_on_the_results": {"notes": ["Every transition is moved up by 0.63 eV, which makes the least direct gap 4.03 eV, as in HSE06. The band gap in HSE06 is 3.42 eV, and without phonons nothing is absorbed between the two.", "The transition across r²SCAN's least direct gap, at a point near k = (0, 0.85, 0), is forbidden or nearly so: its Kane energy 2|p|²/m is under 0.01 eV. The first transition at that point whose mean Kane energy is 1 eV or more lies 0.28 eV higher.", "The polarisations' onsets lie close together: their spread, from where one reaches 1 per μm to where all do, is 0.03 eV.", "Up to 11 eV, the mean ε₂, smoothed, has a peak of 7.1 at 7.4 eV."]}, "run_times": {"this_property": ["HSE06 single point with band energies (12 atoms, 36 k-points, bands at 1 k-point): 20 s on 16 vCPUs (AMD EPYC).", "r²SCAN single point with independent-particle optics, 2 runs (12 atoms, 4×4×4 k-mesh): 20 s (1 k-point for the optics, 54 empty bands) and 13 min (83 empty bands) on 4 vCPUs (AMD EPYC).", "Together these used 60 vCPU-minutes."]}}